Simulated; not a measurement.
{"formula": "Zn(NO3)2·2H2O", "space_group": "P2_1/c", "property": "Seebeck coefficient against doping and temperature", "of": {"carriers": "holes"}, "method": {"name": "Boltzmann equation at a constant relaxation time, on r²SCAN's bands with spin–orbit coupling and without rVV10", "program": "The DFT code and BoltzTraP2 26.3.1", "known_error": "In our only tests with gaps over 1 eV in r²SCAN, on three oxides and TiCoSb, whose gaps reach 2.2 eV, it fell short of all 14 measured coefficients, typically by a third. Our checks add no k-points between the lines that a note describes, so a value can occasionally be off by several times what they show, above all where many bands cross near an edge, as in a supercell."}, "notes": ["Each mass is that of one parabolic band with as many holes and the same conductivity or Seebeck coefficient.", "The values without an axis are for grains of all orientations side by side. In so low a symmetry the axes are the conductivity's principal ones, which are found anew at each doping and temperature.", "While one sign of carrier conducts, the coefficient depends on how the relaxation time changes with energy, and not on its length. The second set of values has scattering in proportion to the density of states, which in doped crystals missed measurements by more, nearly always falling short, and sometimes had the wrong sign.", "The highest power factor is sought among the dopings of 10¹⁷ to 10²¹ per cm³ that give the coefficient the carriers' own sign, and leave the Fermi level within 0.5 eV of the gap.", "Doping only moves the Fermi level in the static crystal's bands, which is crude at 10²¹ per cm³. Phonon drag and polarons are left out, and whether the crystal can be so doped or so heated isn't calculated.", "The remaining notes are on the crystal's structure and ground state.", "The gap in r²SCAN+rVV10 is typically 20 to 30% too narrow, by our tests."], "structure": {"cell": {"a": 5.576, "b": 5.899, "c": 8.421, "beta": 89.32}, "sites": [["Zn", "2a", 0, 0, 0], ["N", "4e", 0.2541, 0.148, 0.6979], ["H", "4e", 0.2056, 0.6665, 0.892], ["H", "4e", 0.4118, 0.7197, 0.4837], ["O", "4e", 0.0486, 0.1111, 0.7577], ["O", "4e", 0.2406, 0.7552, 0.4908], ["O", "4e", 0.266, 0.2364, 0.07], ["O", "4e", 0.4365, 0.0764, 0.7584]], "relaxed_in": "r²SCAN+rVV10", "starting_structure": "a measured one from the Crystallography Open Database"}, "values": {"net_doping_per_cm3": [1e+18, 1e+19, 1e+20, 1e+21], "seebeck_coefficient_microvolt_per_K": {"300 K": [648, 450, 258, 99], "600 K": [738, 540, 343, 155], "900 K": [782, 584, 386, 190]}, "seebeck_coefficient_with_scattering_by_density_of_states_microvolt_per_K": {"300 K": [583, 385, 193, 35], "600 K": [674, 476, 279, 94], "900 K": [728, 529, 331, 138]}, "seebeck_coefficient_by_axis_microvolt_per_K": {"best conducting": {"300 K": [657, 459, 266, 107], "600 K": [742, 544, 346, 154], "900 K": [780, 582, 383, 186]}, "second": {"300 K": [650, 452, 260, 108], "600 K": [755, 556, 360, 176], "900 K": [803, 605, 407, 214]}, "third": {"300 K": [622, 424, 230, 56], "600 K": [702, 503, 306, 116], "900 K": [750, 551, 353, 159]}}, "conductivity_over_relaxation_time_1e18_per_ohm_m_s": {"300 K": [0.008, 0.08, 0.78, 6.1], "600 K": [0.0053, 0.053, 0.52, 4.3], "900 K": [0.0036, 0.036, 0.35, 3.1]}, "conductivity_over_relaxation_time_by_axis_1e18_per_ohm_m_s": {"best conducting": {"300 K": [0.014, 0.14, 1.3, 12], "600 K": [0.0097, 0.096, 0.95, 8.1], "900 K": [0.0066, 0.066, 0.65, 5.7]}, "second": {"300 K": [0.0053, 0.053, 0.51, 4.1], "600 K": [0.0037, 0.037, 0.37, 3.2], "900 K": [0.0028, 0.028, 0.27, 2.5]}, "third": {"300 K": [0.005, 0.05, 0.47, 2.8], "600 K": [0.0025, 0.025, 0.24, 1.7], "900 K": [0.0015, 0.015, 0.14, 1.1]}}, "fermi_level_below_the_valence_band_top_eV": {"300 K": [-0.13, -0.07, -0.01, 0.08], "600 K": [-0.33, -0.21, -0.09, 0.05], "900 K": [-0.56, -0.38, -0.2, -0.01]}, "conductivity_mass_in_electron_masses": {"300 K": [3.5, 3.5, 3.6, 4.6], "600 K": [5.3, 5.3, 5.4, 6.5], "900 K": [7.8, 7.8, 8.0, 9.1]}, "seebeck_mass_in_electron_masses": {"300 K": [3.3, 3.3, 3.4, 3.6], "600 K": [3.3, 3.3, 3.3, 3.2], "900 K": [3.1, 3.1, 3.1, 2.9]}, "highest_power_factor_over_relaxation_time_1e10_W_per_m_K2_s": {"300 K": 6.8, "600 K": 11, "900 K": 11}, "doping_at_that_power_factor_per_cm3": {"300 K": 4e+20, "600 K": 7e+20, "900 K": 1e+21}, "seebeck_coefficient_at_that_power_factor_microvolt_per_K": {"300 K": 147, "600 K": 185, "900 K": 194}, "gap_of_these_bands_eV": 3.87}, "ground_state": {"method": "r²SCAN+rVV10", "program": "dft", "energy_above_hull_meV_per_atom": 0, "magnetic_order": "none"}, "notes_on_the_results": {"notes": ["The bands have a gap of 3.87 eV, against a gap of 3.88 eV without spin–orbit coupling.", "Within 0.3 eV of their top, the valence bands have maxima at Γ (one valley) and at the zone-boundary point k = (0, 0.5, 0.5) (one valley, 0.20 eV lower). Here k is in the reciprocal axes of the conventional cell. Valleys with a barrier of under 15 meV between them count as one. Where two bands cross, the interpolation can make the crossing look like a valley.", "The sums count the calculated bands' states within 1.2 eV of the band edges, with BoltzTraP2's limit on the Fermi function's argument (fd._FD_XMAX) set to 60. For the second set, our script finds the mean squared velocity at each energy in bins of 0.005 meV, on up to eight randomly shifted k-meshes.", "BoltzTraP2 interpolated the bands from 466 k-points that symmetry leaves distinct, and misses further points near the edges by about 1 meV. The crystal's lattice planes lie up to 8.4 Å apart, so each k-point near a band edge was put on a line of 12 across the zone, at right angles to those planes. As a check, the sums were repeated with lines of half as many, and with a Fourier series that is smoother from one line to the next, each time with other random shifts. That changes the given tables of Seebeck coefficients and conductivities by 1% or less, with a coefficient's size taken as at least 86 μV/K and at most 500.", "The remaining notes are on the crystal's structure and ground state.", "Its volume ends 6% smaller than in the measured structure from which it began. The calculation leaves out thermal and zero-point expansion."]}, "run_times": {"this_property": ["r²SCAN single point (30 atoms, 36 k-points): 12 s on 4 vCPUs (Intel Xeon 6975P-C).", "r²SCAN single point (30 atoms, 150 k-points): 6 s on 16 vCPUs (AMD EPYC).", "r²SCAN single point with band energies (30 atoms, 36 k-points, bands at 97 k-points): 7 s on 16 vCPUs (AMD EPYC).", "r²SCAN single point with band energies (30 atoms, 36 k-points, bands at 19 k-points): 10 s on 4 vCPUs (AMD EPYC 9R45).", "r²SCAN+SOC single point with band energies, 2 runs (30 atoms, 36 k-points): 26 s (bands at 48 k-points) and 42 s (bands at 101 k-points) on 16 vCPUs (AMD EPYC).", "r²SCAN+SOC single point with band energies, 2 runs (30 atoms, 36 k-points): 1.9 min (bands at 178 k-points) and 2.3 min (bands at 177 k-points) on 16 vCPUs (Intel Xeon).", "BoltzTraP2, band interpolation and Boltzmann transport, 3 runs (30 atoms, 11 bands): from 10 s to 13 s (both of those: 466 irreducible k-points) on 4 vCPUs (AMD EPYC), summing to 35 s.", "BoltzTraP2, band interpolation and search for valleys (30 atoms, 11 bands, 117 irreducible k-points): 2 s on 4 vCPUs (AMD EPYC).", "Together these used 92 vCPU-minutes."]}}